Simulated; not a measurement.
{"material": "amorphous In₅₅Sn₂₉Ga₉Zn₇ oxide", "family": "amorphous oxide semiconductors", "design": {"base": "In", "second": "Zn", "second_percent": 7, "third": "Ga", "third_percent": 9, "fourth": "Sn", "fourth_percent": 29}, "nominal_atomic_percent": {"Ga": 3.45, "In": 21.07, "O": 61.69, "Sn": 11.11, "Zn": 2.68}, "method": "The learned potential PET-MAD-S 1.6 cooled 6 melts of about 99 atoms (starting temperature 3300 to 4100 K) at 80 to 260 K/ps, with its pressure corrected to DFT's, to 45% of their starting temperature, and then to 300 K in a few ps. r²SCAN+rVV10 then relaxed each glass's atoms and volume at 0 K. Springs kept the hot anions from pairing. So fast a quench leaves more disorder than a real glass has, and the composition may really crystallise or unmix. VASP then calculated the cells in r²SCAN+rVV10 at one k-point, without spin. A cell counts as relaxed if no force is over 0.15 eV/Å. A learned potential proposes how the ions follow a strain or a field, and directions in which it slides are pinned. That can leave one cell's modulus a fifth too high. The moduli are Voigt's averages, an upper bound. Neighbours are counted within 1.32 times the cation's usual distance to its three nearest anions, and their means are over the cations. The mean bond length averages each kind of bond's median. The formation energy is from the elements' crystals and molecules, whose runs had their own cutoff and k-meshes, with no correction. The electrons' responses are plain r²SCAN's. ε∞ is from our DFT code, by perturbation theory on a 3×3×3 mesh, with the cells as VASP had relaxed them. The ions' part of κ is VASP's, with Born charges from a finite field at one k-point. The spectrum is VASP's, of independent electrons on a 3×3×3 mesh, with the empty bands raised by HSE06's shift. Tauc's line is fitted where α is 30,000 to 200,000 per cm, and no gap is given where it ends well below the cells' lowest transitions. The index is at 633 nm, from our DFT code's ε∞, with that spectrum's dispersion.", "check_against_measurements": {"summary": "Against measurements on dense films and bulk glasses of oxides and oxynitrides, this method's mean error, and its root-mean-square error in a change, were: density 1% low and 5% (45 cases); Young's modulus 18% low and 21% (29 cases); index 1% high and 3% (34 cases); dielectric constant κ 3% low and 37% (76 cases); Tauc gap 13% low and 23% (31 cases, and 1 with no value). Over amorphous materials of all sorts, they were 1% high and 2% for 50 bond lengths, and 1% high and 13% for 53 coordination numbers. No formation energy or thermal conductivity was compared. Those cases had ε∞ from VASP's finite field at one k-point, so the index and κ with our DFT code's ε∞ haven't been compared with measurements.", "properties": {"density": {"bar": "met", "least_change_taken_as_resolved": "12%"}, "Young's modulus": {"bar": "missed, with an error in a change of 21% (23% among films), against a bar of 11% and 64% for predicting no change", "least_change_taken_as_resolved": "26%"}, "refractive index": {"bar": "missed, with an error in a change of 4.1% among films, against a bar of 3.5% and 19% for predicting no change", "least_change_taken_as_resolved": "7%"}, "dielectric constant κ": {"bar": "missed, with an error in a change of 37% (45% among films), against a bar of 15% and 90% for predicting no change", "least_change_taken_as_resolved": "57%"}, "mean bond length": {"bar": "missed, with an error in a change of 2.7% among films, against a bar of 2% and 22% for predicting no change", "least_change_taken_as_resolved": "4%"}, "mean coordination number": {"bar": "missed, with an error in a change of 13% (15% among films), against a bar of 10% and 69% for predicting no change", "least_change_taken_as_resolved": "17%"}}}, "density_g_per_cm3": {"mean": 6.587, "standard_error": 0.044, "cells": 6}, "youngs_modulus_gpa": {"mean": 103.808, "standard_error": 3.985, "cells": 6}, "refractive_index": {"mean": 2.164, "standard_error": 0.01, "cells": 4}, "static_dielectric_constant": {"mean": 15.809, "standard_error": 0.367, "cells": 4}, "mean_coordination": {"mean": 5.522, "standard_error": 0.038, "cells": 6}, "mean_bond_length_angstrom": {"mean": 2.101, "standard_error": 0.003, "cells": 6}, "formation_energy_ev_per_atom": {"mean": -1.78, "standard_error": 0.007, "cells": 6}, "reuss_lower_bound_on_youngs_modulus_gpa": 90.54, "neighbours": {"Ga": {"O": {"number": 4.5, "median_distance_angstrom": 1.888}}, "In": {"O": {"number": 5.667, "median_distance_angstrom": 2.159}}, "O": {"Ga": {"number": 0.245, "median_distance_angstrom": 1.888}, "In": {"number": 1.946, "median_distance_angstrom": 2.159}, "Sn": {"number": 1.03, "median_distance_angstrom": 2.057}, "Zn": {"number": 0.21, "median_distance_angstrom": 2.021}}, "Sn": {"O": {"number": 5.727, "median_distance_angstrom": 2.057}}, "Zn": {"O": {"number": 4.812, "median_distance_angstrom": 2.021}}}, "notes_on_the_results": {"remarks": ["2 of the 6 melts showed Bragg peaks at first, and ended amorphous only when cooled again, faster.", "HSE06's highest filled and lowest empty levels at Γ, which may be a defect's, lie 2.20, 2.17, 1.86, 1.82 eV apart in the cells. It puts the six levels on each side of the gap 1.12 eV further apart, on average, than r²SCAN does.", "No Tauc gap is given, since the fitted line ends below the cells' lowest transitions.", "The cells' own indices are 2.189, 2.161, 2.142, 2.162, and those cells' mean density is 6.588 g/cm³.", "These cells' mean spectrum absorbs at the index's wavelength (α is about 1,000 cm⁻¹), so that figure is the real part."]}, "run_times": ["r²SCAN response to a field in our DFT code, 4 runs (97 to 99 atoms): 29 to 33 s each on one H100."]}